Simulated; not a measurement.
{"formula": "BaO", "space_group": "Fm-3m", "property": "the elastic constants, and the bulk, shear and Young's moduli", "method": {"name": "small strains, starting from the crystal as relaxed in revPBE", "program": "our DFT code", "run_in": "revPBE", "as_run": ["Our DFT code strained the relaxed crystal, in revPBE."], "in_general": "The cell is strained slightly along each independent direction, its atoms are relaxed, and the elastic constants are read from the stresses, in the ground state's own method and magnetic order. The moduli are Hill's means for a dense polycrystal at 0 K. They say how a perfect crystal gives at first, and nothing of when it yields or breaks. Our DFT code, VASP or ABINIT gives the forces and stresses, and our own scripts fit the constants to them. Outside our DFT code they also relax the atoms, and they correct VASP's stress for its cutoff."}, "notes": ["Our DFT code strained the relaxed crystal, in revPBE."], "values": {"bulk_modulus_in_GPa": 63, "shear_modulus_in_GPa": 33, "Young's_modulus_in_GPa": 85}, "structure": {"cell": {"a": 5.623}, "sites": [["Ba", "4a", 0, 0, 0], ["O", "4b", 0.5, 0.5, 0.5]], "relaxed_in": "revPBE", "starting_structure": "a measured one from the Crystallography Open Database"}, "notes_on_the_results": {"notes": ["Elastic constants in GPa (atoms relaxed under strains of about 1%): C₁₁ = 102, C₁₂ = 43.8, C₄₄ = 36.0.", "A polycrystal, by Hill's mean: bulk modulus 63.3 GPa, shear modulus 33.1 GPa, Young's modulus 84.6 GPa, Poisson's ratio 0.28."]}, "run_times": {"this_calculation": ["Our DFT code, revPBE relaxation in a fixed cell for the elastic constants, 2 runs (2 atoms, 432 k-points, 1 step): 1 s each on 4 vCPUs (Intel Xeon)."]}}